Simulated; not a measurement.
{"formula": "ZrOS", "space_group": "P2_13", "property": "point defect", "of": {"defect": "interstitial S"}, "method": {"name": "DD-RSH-CAM supercell at one k-point, with the atoms held where r²SCAN left them after a search in PBEsol, and corrected for its size", "program": "VASP 6.6.1, with our DFT code for the band gap and the permittivities, and pydefect 0.10.1 for the correction", "known_error": "This sort of defect wasn't checked systematically, but donors' levels deeper than 0.1 eV were 0.4 eV from measured ones on average, and anion vacancies' 0.2 eV."}, "notes": ["VASP then ran DD-RSH-CAM on six of the defect's structures and on the perfect cell, with the atoms held. Those are the states that were stable in r²SCAN or might become so, and the hybrid hasn't tested any other charge. The valence-band top is the perfect cell's highest level, moved by r²SCAN's step from its k-point to the true top, and the gap of 3.8 eV is DD-RSH-CAM's by our DFT code. DD-RSH-CAM's share of exact exchange falls from 100% at short range to 14% at long range, which is the inverse of the crystal's electronic permittivity, and is half way between at 0.3 Å. Where a band edge is made of d levels whose shell isn't full, DD-RSH-CAM's gap can be far too wide: by 1 to 3 eV in the monoxides from MnO to NiO (Liu et al., 2020, J. Phys.: Condens. Matter 32, 015502). In our tests it is 0.7 eV too wide in TiO₂, whose shell is empty, and in LiCoO₂, whose cobalt has no moment, it is 6.5 eV where HSE06 gives 4.2.", "Only its likeliest places were calculated, so a lower one may have been missed. Only the nearest neighbours are listed, so longer bonds may be left out.", "The remaining notes are on the crystal's structure and ground state.", "The gap in r²SCAN is typically 20 to 30% too narrow, by our tests."], "structure": {"cell": {"a": 5.723}, "sites": [["Zr", "4a", 0.3213, 0.3213, 0.3213], ["O", "4a", 0.905, 0.905, 0.905], ["S", "4a", 0.5821, 0.5821, 0.5821]], "relaxed_in": "r²SCAN", "starting_structure": "a measured one from the Crystallography Open Database"}, "values": {"host_band_gap_eV": 3.84, "stable_charges": [2, 0, -2], "transition_levels": [{"charges": "+2/0", "above_valence_band_eV": 0.89, "below_conduction_band_eV": 2.95}, {"charges": "0/-2", "above_valence_band_eV": 3.17, "below_conduction_band_eV": 0.67}]}, "ground_state": {"method": "r²SCAN", "program": "our DFT code", "energy_above_hull_meV_per_atom": 0, "magnetic_order": "none"}, "notes_on_the_results": {"notes": ["Charges from +2 to −2 were calculated, in a supercell of 48 atoms whose images lie 9.9 Å apart. There, at one mean-value k-point, away from Γ, VASP relaxed 22 defect structures with PBEsol, and then, with r²SCAN, the best at each charge that the defect held. A relaxation stops, often at its first step in the second functional, once it is predicted to gain under 4 meV more in the first or 8 meV in the second, and that gain is counted. One that runs out of steps may have up to 50 meV left. The size correction (after Kumagai and Oba) uses a static permittivity of 16.9.", "As the Fermi level rises through the gap, the defect's charge goes from +2 to 0, then −2. (+2/0) lies 0.89 eV above the valence-band top and 2.95 eV below the conduction-band bottom. It takes more than one electron at once (negative U), and there the charge +1 lies 0.26 eV higher. (0/−2) lies 3.17 eV above the valence-band top and 0.67 eV below the conduction-band bottom. It takes more than one electron at once (negative U), and there the charge −1 lies 0.82 eV higher.", "Counting from the valence-band top, the study from r²SCAN's energies, in HSE06's gap of 3.5 eV, has (+2/0) at 0.71 eV; (0/−2) at 2.90 eV. That puts (+2/0) 2.83 eV and (0/−2) 0.64 eV below HSE06's conduction-band bottom.", "At a charge of −2, it has 1 O at 2.35 Å, 4 Zr at 2.49 to 2.58 Å and 3 S at 2.60 Å, and one O atom has moved 1.0 Å away from it. At a charge of 0, it has 1 S at 1.99 Å, and one S atom has moved 0.7 Å away from it. At a charge of +2, it has 2 S at 1.96 to 2.12 Å and 1 O at 2.29 Å.", "The remaining notes are on the crystal's structure and ground state.", "An estimate puts this formula's other structure higher. It rests on a stored DFT result in our DFT code's r²SCAN+rVV10, shifted by a fit to the scale of our DFT code's r²SCAN. Only the shift depends on a structure that a learned potential relaxed."]}, "run_times": {"this_property": ["Our DFT code, r²SCAN DFPT permittivity and Born charges with their ground state (12 atoms, 54 k-points, further k-points of its own for the field's response): 19 s on 4 vCPUs (AMD EPYC).", "Our DFT code, RPA@r²SCAN dielectric matrix at one q-point with its ground state (12 atoms, 4 k-points, 782 empty bands, 150 eV screening cutoff): 12 s on 16 vCPUs (AMD EPYC).", "Our DFT code, DD-RSH-CAM single point (12 atoms, 54 k-points): 26 s on 16 vCPUs (AMD EPYC).", "Our DFT code, DD-RSH-CAM's screened stand-in single point with band energies (12 atoms, 54 k-points, bands at 3 k-points): 52 s on 16 vCPUs (AMD EPYC).", "Our DFT code, r²SCAN single point (12 atoms, 54 k-points): 7 s on 4 vCPUs (AMD EPYC).", "Our DFT code, HSE06 single point with band energies (12 atoms, 54 k-points, bands at 3 k-points): 35 s on 16 vCPUs (AMD EPYC).", "Our DFT code, r²SCAN single point with band energies (12 atoms, 5×5×5 k-mesh, bands at 4 k-points): 8 s on 4 vCPUs (AMD EPYC).", "Our DFT code, r²SCAN DFPT Γ-point phonons, permittivity and Born charges with their ground state (12 atoms, 54 k-points, further k-points of its own for the field's response): 15 s on 16 vCPUs (AMD EPYC).", "pydefect, finite-size charge corrections, 29 runs: 2 to 4 s each on 4 vCPUs (Intel Xeon), summing to 67 s.", "Its runs, timed or not, include those on the perfect crystal, and the semilocal search for the defect's structures."]}}